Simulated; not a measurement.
{"formula": "Ba2TbSbO6", "space_group": "Fm-3m", "property": "Bader charges", "method": {"name": "r²SCAN, with Bader's analysis of the density", "program": "our DFT code", "known_error": "In our tests on ten compounds of lanthanides with 4f in the core, our DFT code's charge on the lanthanide was 0.03 to 0.08 e higher than VASP's, and no other element's differed by more."}, "notes": ["A Bader charge is not an oxidation state: in a salt it's usually smaller, and in an alloy it also counts how the atoms share the space.", "Our own script averages the atoms' charges, and gives any maximum of the density on a bond between two like atoms of a non-metal or metalloid to those atoms.", "The values leave out spin–orbit coupling.", "The remaining notes are on the crystal's structure and ground state.", "Tb is calculated as trivalent, with its 4f electrons held in the core, so their moment and levels are left out. Its PAW file is pslibrary's, regenerated with an added f projector that was set by agreement with VASP.", "The gap in r²SCAN is usually too narrow, but the 4f levels that are left out, above all Pr's and Tb's, can really lie inside a wide gap, and make the real one narrower still.", "The ground state's values with spin–orbit coupling are our DFT code's without it, plus the changes that VASP finds in r²SCAN, since our DFT code can't add it with our PAW files that hold 4f electrons in the core."], "values": {"mean_charges_e": {"Ba": 1.59, "Tb": 2.17, "Sb": 3.05, "O": -1.4}, "mean_basin_volumes_Å3": {"Ba": 23.0, "Tb": 13.1, "Sb": 8.7, "O": 13.9}}, "structure": {"cell": {"a": 8.458}, "sites": [["Ba", "8c", 0.25, 0.25, 0.25], ["Tb", "4a", 0, 0, 0], ["Sb", "4b", 0.5, 0.5, 0.5], ["O", "24e", 0.2646, 0, 0]], "relaxed_in": "r²SCAN", "starting_structure": "a measured one from the Crystallography Open Database"}, "ground_state": {"method": "r²SCAN", "program": "our DFT code", "energy_above_hull_meV_per_atom": 0, "magnetic_order_without_4f_moments": "none"}, "run_times": {"this_property": ["Our DFT code, r²SCAN single point with Bader charges (10 atoms, 7×7×7 k-mesh): 11 s on 4 vCPUs (AMD EPYC)."]}}